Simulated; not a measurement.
{"formula": "BaMnP2Se8", "space_group": "P-3", "property": "relaxed structure and formation energy", "method": {"name": "r²SCAN+rVV10", "program": "dft"}, "notes": ["A learned potential took the relaxation's first steps, and DFT finished it. No distortion of lower symmetry was looked for, except any that an order of spins or orbitals brings, so the crystal may be unstable against one.", "The hull is built from a list of measured and predicted phases of these elements, in the same method. Most of those were relaxed by a learned potential and then loosely by DFT, which in a few left the potential's cell as it was.", "In our tests the cohesive energies of 22 transition metals missed by 0.4 eV per atom on average, and a compound carries its elements' errors in proportion.", "A label such as Se1 counts that element's sites, in the structure's order.", "Our list of phases has no other structure of this formula, so none was compared.", "r²SCAN+rVV10 can give a metal moments that are too large, or that the real one lacks, and can choose the wrong order."], "caution": "Some of these results are doubtful; see the notes after them.", "values": {"formation_energy_eV_per_atom": -0.612, "energy_above_hull_meV_per_atom": 104, "cohesive_energy_eV_per_atom": 3.48, "band_gap_eV": 0.0, "states_at_fermi_level_per_eV_per_atom": 0.08, "unenhanced_sommerfeld_coefficient_mJ_per_K2_per_mol_of_atoms": 0.19, "density_g_per_cm3": 5.0, "volume_Å3_per_atom": 24.51, "magnetic_order": "ferromagnetic", "kind_of_order_is_decided_in_this_method": false, "net_moment_μB_per_formula_unit": 3.0, "dimensions_of_bonding": 3, "is_polar": false, "nearest_neighbours_Å": {"P–Se": 2.16, "Mn–Se": 2.49, "Ba–Se": 3.55}, "neighbours": {"Ba": "12 Se (6 at 3.55 and 6 at 3.57 Å) [BaSe₁₂ cuboctahedron]", "Mn": "6 Se at 2.49 Å [MnSe₆ octahedron]", "P": "4 Se (1 at 2.16 and 3 at 2.25 Å)", "Se1": "1 P at 2.16 Å and 3 Ba at 3.57 Å", "Se2": "1 P at 2.25 Å, 1 Mn at 2.49 Å (P–Se–Mn 121°) and 1 Ba at 3.55 Å"}, "lowest_mixture_of_other_formulas": [{"formula": "Ba2P2Se6", "space_group": "P2_1/c", "share_of_atoms": 0.417, "formation_energy_eV_per_atom": -1.215, "structure_is_from": "the Materials Project"}, {"formula": "MnPSe3", "space_group": "R-3", "share_of_atoms": 0.417, "formation_energy_eV_per_atom": -0.504, "structure_is_from": "the Materials Project"}, {"formula": "Se", "share_of_atoms": 0.167}], "energy_above_that_mixture_meV_per_atom": 104}, "structure": {"cell": {"a": 6.172, "c": 8.914}, "sites": [["Ba", "1a", 0, 0, 0], ["Mn", "1b", 0, 0, 0.5], ["P", "2d", "1/3", "2/3", 0.2666], ["Se", "2d", "1/3", "2/3", 0.0244], ["Se", "6g", 0.0184, 0.3299, 0.6697]], "relaxed_in": "r²SCAN+rVV10", "before_relaxation": {"source": "a calculated one from the Alexandria database", "space_group": "P-3", "cell": {"a": 6.246, "c": 9.178}, "sites": [["Ba", "1a", 0, 0, 0], ["Mn", "1b", 0, 0, 0.5], ["P", "2d", "1/3", "2/3", 0.275], ["Se", "2d", "1/3", "2/3", 0.0372], ["Se", "6g", 0.0157, 0.3181, 0.6673]]}}, "notes_on_the_results": {"notes": ["The states at the Fermi level are averaged over about 0.1 eV. Its bands overlap so little that this average may be what gives it most of them, so they and the Sommerfeld coefficient are only rough.", "Through its 12 Se, Ba shares faces with 2 Mn, and edges with 6 Ba and 6 P. Through its 6 Se, Mn shares faces with 2 Ba, and corners with 6 P. Through its 4 Se, P shares edges with 3 Ba, and corners with 3 Mn.", "The formation energy is relative to bcc Ba, antiferromagnetic δ-Mn (lower in r²SCAN+rVV10 than its usual form), black P (measured enthalpies usually start from red P or else from white P, which lies higher) and trigonal Se.", "The magnetic order is undecided, since the lowest states are too close to rank with confidence.", "Any gap is under 0.05 eV, as the valence and conduction bands touch or nearly do. They are at most 0.02 eV apart.", "Its bands, in r²SCAN+rVV10, touch or overlap only slightly, and that functional can close a real gap."], "on_the_method": {"known_error": "On compounds with a large volume per atom in our tests, it missed measured formation enthalpies by 0.06 eV per atom and volumes by 1.7% on average. Its competing phases and elements may have used any of our builds. Put on one zero, their energies agreed within 0.13 meV per atom in nine of ten, but about one magnetic run in fifty ended in another state."}}, "run_times": {"relaxation_and_ground_state": ["The learned potential PET-OMat, first guess at the structure, which DFT may not use (12 atoms): 10 s on 4 vCPUs (AMD EPYC).", "r²SCAN+rVV10 single point (12 atoms, 36 k-points, spin-polarised): 12 s on 4 vCPUs (AMD EPYC).", "r²SCAN+rVV10 single point, 8 runs (spin-polarised): from 13 s (12 atoms, 144 k-points) to 37 s (24 atoms, 192 k-points) on 16 vCPUs (AMD EPYC), summing to 3.0 min.", "r²SCAN+rVV10 relaxation (12 atoms, 81 k-points, spin-polarised, 6 steps): 20 s on 16 vCPUs (AMD EPYC).", "r²SCAN+rVV10 single point with band energies, 5 runs (12 atoms, 384 k-points, spin-polarised): from 22 s (bands at 15 k-points) to 43 s (bands at 118 k-points) on 16 vCPUs (AMD EPYC), summing to 2.5 min.", "Together these used 94 vCPU-minutes."]}}